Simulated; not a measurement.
{"formula": "LaMgCu", "space_group": "Pmma", "property": "Bader charges", "method": {"name": "r²SCAN, with Bader's analysis of the density", "program": "our DFT code", "known_error": "In our tests on over 100 crystals, our DFT code's and VASP's mean charges of an element differed by 0.01 e in the median, and by about 0.3 e at most, in perchlorates, where our DFT code's match a calculation with all the electrons."}, "notes": ["Sites are numbered by element in the order of the structure's list, and are given only where an element's atoms differ by 0.05 e or more.", "A Bader charge is not an oxidation state: in a salt it's usually smaller, and in an alloy it also counts how the atoms share the space.", "Our own script averages the atoms' charges, and gives any maximum of the density on a bond between two like atoms of a non-metal or metalloid to those atoms.", "Electrons between the atoms, as in an electride, count as an atom's unless the density has a maximum there."], "caution": "The crystal's structure or ground state is in some doubt; see the notes after the results.", "structure": {"cell": {"a": 13.585, "b": 4.089, "c": 7.838}, "sites": [["La", "2e", 0.25, 0, 0.1362], ["La", "4i", 0.0391, 0, 0.7639], ["Mg", "2f", 0.25, 0.5, 0.7829], ["Mg", "4j", 0.1325, 0.5, 0.4354], ["Cu", "2e", 0.25, 0, 0.5533], ["Cu", "4j", 0.0916, 0.5, 0.0502]], "relaxed_in": "r²SCAN", "starting_structure": "a calculated one from the Alexandria database"}, "values": {"mean_charges_e": {"La": 1.13, "Mg": 0.86, "Cu": -1.99}, "charges_of_unlike_sites_e": {"Mg1": 1.12, "Mg2": 0.73, "Cu1": -2.76, "Cu2": -1.61}, "mean_basin_volumes_Å3": {"La": 26.7, "Mg": 14.0, "Cu": 31.9}}, "ground_state": {"method": "r²SCAN", "program": "our DFT code", "energy_above_hull_meV_per_atom": 17, "magnetic_order": "none"}, "notes_on_the_results": {"notes": ["The remaining notes are on the crystal's structure and ground state.", "Another structure of this formula, one from the Materials Project in space group P-62m, lies 8 meV per atom below the crystal."]}, "run_times": {"this_property": ["Our DFT code, r²SCAN single point with Bader charges (18 atoms, 210 k-points): 34 s on 16 vCPUs (Intel Xeon)."]}}